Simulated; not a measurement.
{"title": "Diffusion of Ag through NbSi₂, by Nb vacancies", "series": ["Ag in silicides, on a metal's site", "Guests in NbSi₂, on the Nb site"], "method": "Plane-wave PAW DFT in our DFT code, in a neutral periodic cell of the ideal crystal, of fixed size, at 0 K, with no zero-point energy or spin–orbit coupling. The learned potential PET-OMat-S 1.0 proposed starting structures, and gives none of the values. r²SCAN relaxed them with quicker settings: a 2×2×2 k-mesh, a smearing of 0.2 eV, coarser grids, larger cores for a host's late metals, and plane waves that fade out around 390 eV. r²SCAN's energies are single points at those structures, on a 5×5×5 mesh (interpolated from a coarser one) with that cutoff at 450 eV and a search for lower electronic and magnetic states, and are extrapolated from a smearing of 0.1 eV to none. PBEsol, RPBE and optB86b-vdW gave single points on the coarse mesh, with spin only where r²SCAN has moments and with those structures stretched to each one's own lattice, and take r²SCAN's correction for the mesh.", "search": "The potential found 15 forms and tried 90 paths between them. r²SCAN then made 20 relaxations, screened the saddles that could matter by single points, and made 11 climbing-image elastic bands, from bent starts. No saddle's vibrations were calculated. The search allows one vacancy, within 5.9 Å of the guest, and at most one host atom on a wrong site, so it leaves out clusters of vacancies. This is diffusion through the perfect lattice, while in a real film grain boundaries are often much faster.", "definitions": "The migration barrier is the highest saddle of the lowest path found on which the guest can travel without end, over the defect's lowest form. The pair has to travel as a whole, so the vacancy must also get round the guest, or leave it and come back. A binding energy is positive where the two attract. The activation energies are the highest saddle over the lone guest on its site, with and without the cost of making the vacancy, and hold at low temperature while few guests are paired. But where a vacancy costs less than the binding energy, most guests on these sites are paired in equilibrium, so the one with equilibrium vacancies counts from the pair, and equals the migration barrier. Clusters aren't allowed for. A guest that prefers another sort of site has to pay that difference too. A removed host atom goes to a reservoir at either of two limits. Each is where the host meets that pure element (body-centred cubic Nb; diamond-cubic Si) or, if that comes first, where the other element's vacancies cost nothing. Each method has its own limits, which are named as in r²SCAN. These are outer bounds, which ignore antisites, the host's other compounds and any that the guest would form. A relaxation volume is by how much the defect would swell the crystal at a fixed shape (which the bulk modulus also assumes), and directions are on the conventional cell's three axes.", "known_errors": "Against measurements, the main method's activation energies with equilibrium vacancies, taken at a pure element's chemical potential or midway between the two and not at these records' narrower limits, were 51% off on average (2.25 eV, and at worst 101% too high, for Mo in MoSi₂) for 10 cases in TiC, ZrC, NbC, NiAl, MoSi₂, TiSi₂, CoSi₂ and TiN, and 9 were too high. That misses our mark for the values. The other functionals erred alike. The cell's size and the search's limits explain a part. The rest, which wasn't tested, is probably that real samples are off stoichiometry, and diffuse by clusters of defects or along boundaries. So diffusion in a real film may be many decades faster. The barrier wasn't checked apart from the other terms. In tests, a final mesh 1.6 times as dense moved 9 barriers by 0.01 eV on average (0.4% of their size, and 0.03 eV at most), and 21 vacancies' formation energies by 0.03 eV on average (1.4% of their size, and 0.13 eV at most). Cells of twice the size moved 14 barriers by 0.09 eV on average (3.0% of their size, and 0.39 eV at most), and 12 vacancies' formation energies by 0.07 eV on average (2.3% of their size, and 0.29 eV at most). VASP in our DFT code's place moved 7 barriers by 0.01 eV on average (0.3% of their size, and 0.02 eV at most), and 4 vacancies' formation energies by 0.01 eV on average (0.3% of their size, and 0.02 eV at most). The search can miss a lower path or form. Of 53 routes that a test searched again, twice as hard and with other potentials, 4 ended with a saddle or a resting form over 0.1 eV lower, and 2 with one that much higher, by up to 23% of the barrier. Binding energies are less sure in proportion. The denser mesh moved 7 of them by 0.03 eV on average (9% of their size, and 0.06 eV at most), and the larger cells moved 10 by 0.04 eV (10%, and 0.14 eV at most).", "doubts": ["Some of these results are doubtful; see the notes after them."], "host": {"name": "NbSi₂", "structure": "CrSi₂ type", "space_group": "P6_222 (180)", "r²SCAN lattice constants, Å": [4.795, 4.795, 6.582], "r²SCAN bulk modulus, GPa": 185, "supercell": "162 sites, at least 13.16 Å from their images", "formation energy, eV per atom": {"r²SCAN": -0.54, "PBEsol": -0.66, "RPBE": -0.53, "optB86b-vdW": -0.53}, "r²SCAN mean Bader charges, e": {"Nb": 0.9, "Si": -0.45}, "r²SCAN chemical potentials, in eV from the pure elements'": {"Nb-rich": {"Nb": 0.0, "Si": -0.8}, "Si-rich": {"Nb": -1.61, "Si": 0.0}}}, "values": {"migration barrier, eV": {"r²SCAN": 4.75, "PBEsol": 4.81, "RPBE": 4.54, "optB86b-vdW": 4.6}, "vacancy's formation energy, eV": {"against pure Nb": {"r²SCAN": 3.97, "PBEsol": 3.84, "RPBE": 3.58, "optB86b-vdW": 3.65}, "Nb-rich": {"r²SCAN": 3.97, "PBEsol": 3.84, "RPBE": 3.58, "optB86b-vdW": 3.65}, "Si-rich": {"r²SCAN": 2.36, "PBEsol": 1.87, "RPBE": 2.0, "optB86b-vdW": 2.05}}, "activation energy with equilibrium vacancies, eV": {"Nb-rich": {"r²SCAN": 8.52, "PBEsol": 8.52, "RPBE": 7.97, "optB86b-vdW": 8.1}, "Si-rich": {"r²SCAN": 6.92, "PBEsol": 6.54, "RPBE": 6.39, "optB86b-vdW": 6.51}}, "binding energy of the lowest pair, eV": {"r²SCAN": 0.19, "PBEsol": 0.13, "RPBE": 0.15, "optB86b-vdW": 0.15}, "activation energy at a fixed concentration of vacancies, eV": {"r²SCAN": 4.55, "PBEsol": 4.68, "RPBE": 4.39, "optB86b-vdW": 4.45}, "r²SCAN binding energy of a pair 4.79 Å apart, partly with the quicker settings, eV": 0.08, "the path's highest hop that moves the guest": {"in which": "the guest moves 4.82 Å", "its top over the lowest pair, eV": {"r²SCAN": 3.19, "PBEsol": 3.53, "RPBE": 3.24, "optB86b-vdW": 3.32}}, "directions": "That barrier is for travel in all three dimensions.", "agreement": "r²SCAN, PBEsol, RPBE and optB86b-vdW put the migration barrier from 4.54 to 4.81 eV, a spread of 6% of r²SCAN's value."}, "rates": {"about": "Each is log₁₀ of a rate in s⁻¹, as ν exp(−E/kT) with that functional's energy. ν is 4.8 THz, the frequency in a sine-shaped well of the limiting hop's r²SCAN height, length and mass. That leaves out the entropy and the number of equivalent hops, which can add two or more decades, and an error of 0.1 eV is 0.75 decades at 400 °C.", "one pair's passages over the highest saddle": {"100 °C": {"r²SCAN": -51.4, "PBEsol": -52.3, "RPBE": -48.6, "optB86b-vdW": -49.5}, "400 °C": {"r²SCAN": -22.9, "PBEsol": -23.4, "RPBE": -21.3, "optB86b-vdW": -21.8}, "800 °C": {"r²SCAN": -9.6, "PBEsol": -9.9, "RPBE": -8.6, "optB86b-vdW": -8.9}}}, "the lowest form, in r²SCAN": {"form": "The guest is on a site of Nb, 0.07 Å from its centre. Empty site: Nb (3.2 Å from the guest).", "guest's nearest atoms' distances, Å": {"Si": [2.63, 2.67, 2.7, 2.71, 2.78, 2.81, 2.84, 2.86, 2.88, 3.0], "Nb": [3.21, 3.23, 3.3]}, "guest's Bader charge, e": -0.23, "guest's Bader volume, Å³": 16.9, "guest's moment, μB": 0.0, "relaxation volume, Å³": -1.7, "atoms around the guest (x y z from it, Å)": "Si -1.28 -0.65 2.21; Si 1.33 0.57 2.24; Si -1.26 0.60 -2.31; Si 1.23 -0.70 -2.31; Si -2.38 1.44 0.03; Si 2.46 1.35 -0.08; Si -2.46 -1.43 -0.09; Si 2.47 -1.44 -0.03; Si -0.08 2.88 -0.03; Si 0.00 -3.00 -0.06; Nb 1.18 -2.09 2.13; Nb 1.18 2.02 -2.23; Nb -1.19 -2.11 -2.25"}, "the highest saddle, in r²SCAN": {"on a hop in which": "an atom of Nb moves 3.3 Å", "guest's nearest atoms' distances, Å": {"Si": [2.59, 2.61, 2.63, 2.67, 2.67, 2.7, 2.88, 2.9, 3.06, 3.17], "Nb": [3.02, 3.33]}, "guest's Bader charge, e": -0.23, "guest's Bader volume, Å³": 16.5, "guest's moment, μB": 0.0, "relaxation volume, Å³": 6.4, "atoms around the guest (x y z from it, Å)": "Si 1.18 0.68 2.20; Si -2.43 0.72 -0.60; Si -1.56 -0.44 2.07; Si 2.30 -1.34 -0.08; Si 1.05 -0.59 -2.38; Si 2.25 1.48 -0.15; Si -1.18 0.69 -2.54; Si -0.21 -2.89 -0.12; Nb 0.97 -1.97 2.07; Si -0.34 3.04 -0.12; Si -2.76 -1.54 -0.15; Nb 0.99 2.16 -2.33; Nb -1.39 -2.00 -2.33"}, "path": {"about": "Energies here are r²SCAN's with the quicker settings, over form A, which is the lowest with the final ones. These hops can be repeated without end, and each round advances the guest by 2.4 Å along [0 1 0] on average.", "forms": {"A": {"energy, eV": 0.0, "form": "The guest is on a site of Nb, 0.07 Å from its centre. Empty site: Nb (3.2 Å from the guest)."}, "B": {"energy, eV": -0.01, "form": "The guest is on a site of Nb, 0.02 Å from its centre. Empty site: Nb (4.7 Å from the guest)."}, "C": {"energy, eV": 0.11, "form": "The guest is on a site of Nb, 0.03 Å from its centre. Empty site: Nb (4.8 Å from the guest)."}}, "hops": [{"from": "B", "to": "C", "in which": "an atom of Nb moves 3.31 Å", "top, eV": 4.62}, {"from": "C", "to": "A", "in which": "an atom of Nb moves 3.3 Å", "top, eV": 4.78}, {"from": "A", "to": "A", "in which": "the guest moves 3.13 Å", "top, eV": 1.27}, {"from": "A", "to": "C", "in which": "an atom of Nb moves 3.3 Å", "top, eV": 4.78}, {"from": "C", "to": "C", "in which": "the guest moves 4.82 Å", "top, eV": 3.2}, {"from": "C", "to": "B", "in which": "an atom of Nb moves 3.31 Å", "top, eV": 4.62}]}, "notes_on_the_results": {"doubts": ["A host atom's hop limits the path, and atoms can take wrong sites well under its top. Cycles with two host atoms on wrong sites weren't tried, so the barrier is an upper bound."]}, "run_times": ["r²SCAN relaxation of the perfect supercell, in our DFT code (162 atoms): 75 s on 16 vCPUs (AMD EPYC).", "r²SCAN single points at the full cutoff, on the fine mesh with a search for lower electronic states, and on the coarse mesh, in our DFT code, 8 runs (161 to 162 atoms): 35 to 43 s each on one H100.", "single points in PBEsol, RPBE, optB86b-vdW, in our DFT code, 4 runs (161 to 162 atoms): 11 to 31 s each on one H100.", "relaxations of a reference crystal or molecule in each functional, in our DFT code, 8 runs (1 to 9 atoms): 4 to 49 s each on 8 vCPUs (AMD EPYC, AMD EPYC 9755, Intel Xeon).", "a search for forms and paths with the learned potential PET-OMat-S 1.0, which only proposes structures (161 atoms): 1,658 s on 8 vCPUs (AMD EPYC).", "a stretch of the search for the lowest path, which is many r²SCAN relaxations and elastic bands, in our DFT code (161 atoms): 549 s on one H100.", "a search for single sites' forms with the learned potential PET-OMat-S 1.0, which only proposes structures, 2 runs (161 to 162 atoms): 55 to 411 s each on 4 vCPUs (AMD EPYC, Intel Xeon).", "r²SCAN relaxations of one site, in our DFT code, 2 runs (161 to 162 atoms): 253 to 396 s each on 8 vCPUs (AMD EPYC, Intel Xeon)."]}